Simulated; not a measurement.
{"formula": "CaZn2", "space_group": "P6/mmm", "property": "plasma frequency and Fermi velocity", "method": {"name": "r²SCAN", "program": "The DFT code and BoltzTraP2 26.3.1", "known_error": "In our tests on 28 metals, its plasma frequencies missed the measured ones by 13% in the median and were mostly too high, most of all in the magnets Fe and FeSn, at 1.7 and 2.6 times the measured."}, "notes": ["BoltzTraP2 interpolated the bands from 243 irreducible k-points. The sums over the Fermi surface are at 300 K, without spin–orbit coupling. The plasma frequency is Drude's, unscreened. All electrons are taken to have one mean free path λ, which isn't calculated. Correlations that make electrons heavier are left out."], "caution": "The crystal's structure or ground state is in some doubt; see the notes after the results.", "values": {"plasma_frequency_eV": 6.44, "rms_fermi_velocity_1e5_m_per_s": 7.26, "resistivity_times_mean_free_path_1e-16_ohm_m2": 9.35, "lowest_plasma_frequency_eV": 6.29, "highest_plasma_frequency_eV": 6.52, "resistivity_times_mean_free_path_along_best_axis_1e-16_ohm_m2": 8.82, "resistivity_times_mean_free_path_along_worst_axis_1e-16_ohm_m2": 10.6}, "structure": {"cell": {"a": 4.431, "c": 3.794}, "sites": [["Ca", "1a", 0, 0, 0], ["Zn", "2d", "1/3", "2/3", 0.5]], "relaxed_in": "r²SCAN", "starting_structure": "a calculated one from the Alexandria database"}, "ground_state": {"method": "r²SCAN", "program": "dft", "energy_above_hull_meV_per_atom": 28, "magnetic_order": "none"}, "notes_on_the_results": {"notes": ["The plasma frequency is 6.52 eV in the ab plane and 6.29 along c, with a root mean square of 6.44. On their own k-mesh, these sums have 0.65 states per eV and atom at the Fermi level.", "The resistivity times λ is 8.82 × 10⁻¹⁶ Ω m² in the ab plane and 10.6 along c, with a harmonic mean of 9.35.", "The remaining notes are on the crystal's structure and ground state.", "The crystal lies 28 meV per atom above another structure of this formula, one from the Materials Project in space group Imma."]}, "run_times": {"this_property": ["r²SCAN single point with band energies, 3 runs (3 atoms, 891 k-points): from 6 s (bands at 112 k-points) to 9 s (bands at 320 k-points) on 4 vCPUs (AMD EPYC), summing to 23 s.", "BoltzTraP2, band interpolation and Boltzmann transport, 2 runs (3 atoms, 4 bands): 11 s (112 irreducible k-points) and 12 s (243 irreducible k-points) on 4 vCPUs.", "Together these used 3.1 vCPU-minutes."]}}